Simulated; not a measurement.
{"film": "hydrogenated amorphous silicon carbonitride (SiCN:H) with 21% H", "guest": "Rh", "method": "Plane-wave PAW DFT in our DFT code, at Γ, in fixed periodic cells with one added atom of the guest. Many starts were proposed by a learned potential, and r²SCAN found every structure here, with a cutoff of 330 eV, coarse grids and a held total spin. Energies are single points at those structures, with a free spin and the program's search for lower electronic states, in r²SCAN, r²SCAN+rVV10 and PBEsol at 570 eV, and in HSE06 and DD-PBE0 at 510 eV. (The cutoffs are smooth, and the program's warnings quote their upper ends, 10% higher.) Another method may prefer another site, spin or path than r²SCAN's. DD-PBE0 is PBE0 with 1/ε∞ of exact exchange, here 0.23. A full shell with a wide gap was tested for a magnetic state only in r²SCAN. There is no spin–orbit coupling, and no thermal or zero-point term. A cell's highest filled and lowest empty Kohn–Sham levels are given where they lie at the guest, shifted for its images, which can put them outside the gap.", "cells": "The film is modelled by 5 periodic cells, with no surface, which were chosen from 12 for a low energy and a wide gap. Each was built from chosen groups, with no dangling bond, by Wooten, Winer and Weaire's bond switching on our own rough springs, at a chosen 2.35 g/cm³, so its chemistry is assumed, and a deposited film has more defects. The learned potential PET-MAD-S 1.6 then relaxed each, with or without a brief anneal, and kept whichever of 60 or more local disturbances lowered it, and r²SCAN+rVV10 relaxed it to zero stress. This record uses 2 of them. Once relaxed, the first has one twofold N.", "check_against_measurements": "We found no measured energy of solution or charge level to check these against. Ten ions' bonds in silica, two silicate glasses and As₂Se₃ were a mean of 3.7% from those in X-ray absorption, and mostly too long, which missed our mark of 3%. The measured ions have compensating charges nearby, which these lack, and six are in a glass of another composition.", "known_errors": "Cells scatter by a median 0.14 eV, and in 10 trials another seed's first search moved the stablest energy by a mean of 0.15 eV (each about 6% of a typical one), and at worst by 0.65 eV. In cells four times as large, 9 energies at charge +1 moved by a mean of 0.02 eV (about 1%), 16 at +2 by 0.10 eV (2%), and 10 at higher charges by 0.25 eV (5%), and at worst by 0.53 eV. About a tenth of charged sites have a potential that is centred away from the guest, and can be further off. VASP's r²SCAN, at the same structures, differed from 21 energies of solution by a mean of 0.04 eV (1.5%). A search twice as hard found a site over 0.1 eV lower for 16 of 81 charges, and ended that much higher for 3. Real films have rarer and deeper sites, and other defects, than a few small cells do, and their density may differ.", "film_alone": {"atoms_in_a_cell": {"Si": 46, "N": 32, "C": 26, "H": 28}, "density_g_per_cm3": 2.51, "r²SCAN_permittivity_at_Γ_as_a_median_of_three_cells": {"static": 7.48, "optical": 4.29}, "gap_at_Γ_eV": {"r²SCAN": 3.16, "r²SCAN+rVV10": 3.14, "PBEsol": 2.68, "HSE06": 3.91, "DD-PBE0": 4.5}, "flaws_summed_over_these_cells": {"N with 2 bonds": 1, "C with 5 bonds": 1, "Si with 5 bonds": 1, "N with 4 bonds": 1}}, "definitions": "An energy of solution is that of moving one atom from its own crystal (fcc Rh, relaxed in each semilocal method on a dense mesh), or from the vacuum, to the lowest site found in a cell. Any electrons go to or from the middle of that method's gap. A real contact sets another Fermi level, and each eV higher adds the charge × 1 eV, so a negative energy needn't mean that the metal dissolves. A charge is the whole cell's, and needn't be the guest's oxidation state. Its images are corrected by Kumagai and Oba's scheme. Charges from −1 to +3 were tried. A learned potential relaxed over 100 starts in a cell, in its voids and its bonds, and at each charge r²SCAN relaxed the lowest few and some others. The guest replaces no atom, so a slow reaction with the film could end lower. A charge has values only if r²SCAN leaves no loose electron, hole or spin in the film in at least half of the cells, though the film's own bonds may take up or give a pair of electrons. A level under 0 or over the gap lies in a band. Two of the film's atoms count as bonded up to 0.33 Å over their covalent radii's sum, unless both are Si, Ge, B or P and they share two or more N, O or C neighbours. A bond is listed as broken or made only if their distance also changes by over 0.5 Å, and a metal's contacts with metals, Si or Ge aren't listed.", "stablest_charge_at_mid-gap": {"r²SCAN": "−1", "r²SCAN+rVV10": "−1", "PBEsol": "−1", "HSE06": "−1", "DD-PBE0": "−1"}, "references'_moments_μB": {"the_free_atom": 3.0}, "mean_charge_levels_over_the_valence_edge_eV": {"r²SCAN": {"+3/+1": 0.09, "+1/−1": 0.9}, "r²SCAN+rVV10": {"+3/+1": 0.1, "+1/−1": 0.91}, "PBEsol": {"+3/+1": 0.13, "+1/−1": 0.73}, "HSE06": {"+3/+1": 0.68, "+1/−1": 1.36}, "DD-PBE0": {"+3/+1": 0.97, "+1/−1": 1.66}}, "methods_agree_on": {"the_stablest_charge": true, "the_sign_from_its_crystal": true, "the_sign_from_the_free_atom": true}, "by_charge": {"0": {"mean_from_its_crystal_eV": {"r²SCAN": 0.4, "r²SCAN+rVV10": 0.38, "PBEsol": 0.53}, "mean_from_the_free_atom_eV": {"r²SCAN": -5.01, "r²SCAN+rVV10": -5.41, "PBEsol": -6.14, "HSE06": -4.34, "DD-PBE0": -4.37}, "r²SCAN_lowest_sites": {"cell 1": {"film's_bonds_changed": {"broken": {"Si–C": 2, "Si–H": 1, "Si–N": 1}, "made": {"Si–N": 2}}, "neighbours_Å": "H 1.54, C 2.17, N 2.21, Si 2.25, Si 2.29", "guest's_Bader_charge_e": -0.69, "cell's_moment_μB": 1.0, "guest's_Hirshfeld_moment_μB": 0.45, "highest_filled_level": {"over_the_film's_valence_edge_eV": 1.55, "share_on_the_guest": 0.33}, "lowest_empty_level": {"over_the_film's_valence_edge_eV": 2.32, "share_on_the_guest": 0.37}}, "cell 2": {"from_its_crystal_eV": 0.11, "film's_bonds_changed": {"broken": {"Si–N": 1, "Si–C": 1}}, "neighbours_Å": "H 1.75, C 2.23, Si 2.30, Si 2.37", "guest's_Bader_charge_e": -0.33, "cell's_moment_μB": 1.0, "guest's_Hirshfeld_moment_μB": 0.77, "lowest_empty_level": {"over_the_film's_valence_edge_eV": 0.99, "share_on_the_guest": 0.65}}}}, "+2": {"mean_from_its_crystal_eV": {"r²SCAN": 2.5, "r²SCAN+rVV10": 2.44, "PBEsol": 2.19}, "mean_from_the_free_atom_eV": {"r²SCAN": -2.91, "r²SCAN+rVV10": -3.35, "PBEsol": -4.49, "HSE06": -2.31, "DD-PBE0": -2.34}, "r²SCAN_lowest_sites": {"cell 1": {"charge_correction_in_that_eV": 0.77, "film's_bonds_changed": {"broken": {"Si–C": 2, "Si–H": 1, "Si–N": 1}, "made": {"Si–N": 2}}, "neighbours_Å": "H 1.54, C 2.09, N 2.11, Si 2.33, N 2.38, Si 2.43", "guest's_Bader_charge_e": -0.16, "cell's_moment_μB": 1.0, "guest's_Hirshfeld_moment_μB": 0.42, "lowest_empty_level": {"over_the_film's_valence_edge_eV": -0.55, "share_on_the_guest": 0.36}, "atoms_within_3.6_Å_of_the_guest_xyz": "H 0.18 1.46 0.46; C 1.37 -0.72 1.41; N -2.07 0.36 -0.23; Si 2.22 0.56 -0.46; N -0.97 -2.05 0.73; Si 0.19 1.72 -1.70; H -2.37 1.06 0.44; Si -0.01 -1.67 2.11; N -0.91 0.61 -2.50; Si -2.48 -1.28 0.40; H 1.78 -0.81 -2.38; Si 2.31 -2.11 0.61; N -1.08 -0.65 2.97; N 3.07 -0.98 -0.45; C 2.02 1.57 -2.07; Si -2.71 0.90 -1.84; N 1.31 -3.17 -0.42; H 2.25 2.40 1.08; C 2.95 1.62 0.81; Si 2.86 0.28 2.05"}, "cell 2": {"from_its_crystal_eV": 2.38, "charge_correction_in_that_eV": 0.66, "film's_bonds_changed": {"broken": {"Si–N": 2, "Si–C": 1}}, "neighbours_Å": "H 1.75, N 2.10, N 2.12, Si 2.31, C 2.36, Si 2.45", "guest's_Bader_charge_e": -0.07, "cell's_moment_μB": 1.0, "guest's_Hirshfeld_moment_μB": 0.01}}}, "+3": {"mean_from_its_crystal_eV": {"r²SCAN": 3.31, "r²SCAN+rVV10": 3.25, "PBEsol": 3.04}, "mean_from_the_free_atom_eV": {"r²SCAN": -2.1, "r²SCAN+rVV10": -2.54, "PBEsol": -3.64, "HSE06": -1.76, "DD-PBE0": -1.79}, "r²SCAN_lowest_sites": {"cell 1": {"charge_correction_in_that_eV": 1.44, "film's_bonds_changed": {"broken": {"Si–C": 2, "Si–H": 1, "Si–N": 1}, "made": {"Si–N": 2, "C–H": 1}}, "neighbours_Å": "N 2.00, C 2.09, Si 2.28, Si 2.40, C 2.55", "guest's_Bader_charge_e": -0.18, "cell's_moment_μB": 0, "lowest_empty_level": {"over_the_film's_valence_edge_eV": 0.41, "share_on_the_guest": 0.37}}, "cell 2": {"from_its_crystal_eV": 3.73, "charge_correction_in_that_eV": 1.48, "film's_bonds_changed": {"broken": {"Si–N": 2, "Si–C": 3}, "made": {"Si–C": 1, "C–C": 1}}, "neighbours_Å": "H 1.68, N 2.10, N 2.12, Si 2.30, C 2.48, Si 2.51", "guest's_Bader_charge_e": -0.12, "cell's_moment_μB": 0, "lowest_empty_level": {"over_the_film's_valence_edge_eV": 0.77, "share_on_the_guest": 0.4}}}}}, "doubts": ["Some of these results are doubtful; see the notes after them."], "notes_on_the_results": {"doubts": ["No lower charge than the stablest was tried.", "At charge −1 in cell 1, the guest binds to or undoes a flaw of the cell's own (C with 5 bonds, N with 2 bonds), which may hold some of the charge, and may be rarer in a real film.", "At charge −1 in cell 2, the guest binds to or undoes a flaw of the cell's own (N with 4 bonds), which may hold some of the charge, and may be rarer in a real film.", "At charge 0 in cell 1, the guest binds to or undoes a flaw of the cell's own (C with 5 bonds, N with 2 bonds), which may hold some of the charge, and may be rarer in a real film.", "At charge 0 in cell 1, the film ends 0.88 eV lower in r²SCAN once the guest is taken out again, and that gain isn't counted.", "At charge 0 in cell 2, the guest binds to or undoes a flaw of the cell's own (N with 4 bonds), which may hold some of the charge, and may be rarer in a real film.", "At charge +1 in cell 1, the guest binds to or undoes a flaw of the cell's own (C with 5 bonds), which may hold some of the charge, and may be rarer in a real film.", "At charge +1 in cell 1, the film ends 0.73 eV lower in r²SCAN once the guest is taken out again, and that gain isn't counted.", "At charge +1 in cell 2, the guest binds to or undoes a flaw of the cell's own (N with 4 bonds, Si with 5 bonds), which may hold some of the charge, and may be rarer in a real film.", "At charge +2 in cell 1, the guest binds to or undoes a flaw of the cell's own (C with 5 bonds, N with 2 bonds), which may hold some of the charge, and may be rarer in a real film.", "At charge +2 in cell 1, the film ends 0.88 eV lower in r²SCAN once the guest is taken out again, and that gain isn't counted.", "At charge +2 in cell 2, in r²SCAN, r²SCAN+rVV10, PBEsol, HSE06 and DD-PBE0, a hole lies in the film, or in a new bond between its anions.", "At charge +2 in cell 2, the program questions the state or energy in HSE06 and DD-PBE0 (gap_may_close).", "At charge +2 in cell 2, the guest binds to or undoes a flaw of the cell's own (N with 4 bonds, Si with 5 bonds), which may hold some of the charge, and may be rarer in a real film.", "At charge +3 in cell 1, the guest binds to or undoes a flaw of the cell's own (N with 2 bonds), which may hold some of the charge, and may be rarer in a real film.", "At charge +3 in cell 2, the guest binds to or undoes a flaw of the cell's own (N with 4 bonds, Si with 5 bonds), which may hold some of the charge, and may be rarer in a real film."]}, "run_times": ["the guest's starting places, by geometry alone, 2 runs: 15 s each on 4 vCPUs (AMD EPYC).", "relaxations with a learned potential, and not DFT, 20 runs (133 atoms): 7 to 33 s each on one shared H100.", "relaxations at each charge, in r²SCAN at the searches' cutoff, in our DFT code, 2 runs (133 atoms): 211 to 268 s each on one H100.", "single points in r²SCAN, then r²SCAN+rVV10, then PBEsol, with the search for lower states, in our DFT code, 12 runs (132 to 133 atoms): 62 to 475 s each on 8 vCPUs (AMD EPYC, AMD EPYC 9755, Intel Xeon).", "single points in HSE06, then DD-PBE0, with the search for lower states, in our DFT code, 2 runs (132 atoms): 12 s each on one H200.", "relaxations of the film with the guest taken out, in r²SCAN at the searches' cutoff, in our DFT code, 2 runs (132 atoms): 437 to 606 s each on 4 vCPUs (AMD EPYC 9755).", "single points in r²SCAN, with the search for lower states, in our DFT code, 2 runs (132 atoms): 134 to 228 s each on 8 vCPUs (AMD EPYC 9755).", "single points in HSE06, then DD-PBE0, with the search for lower states, in our DFT code, 10 runs (133 atoms): 24 to 41 s each on one H100.", "the free atom in r²SCAN, in our DFT code (1 atoms): 34 s on 8 vCPUs (AMD EPYC).", "the free atom in r²SCAN+rVV10, in our DFT code (1 atoms): 91 s on 8 vCPUs (Intel Xeon).", "the free atom in PBEsol, in our DFT code (1 atoms): 21 s on 8 vCPUs (AMD EPYC).", "the free atom in HSE06, in our DFT code (1 atoms): 59 s on 8 vCPUs (Intel Xeon).", "the free atom in DD-PBE0, in our DFT code (1 atoms): 63 s on 8 vCPUs (Intel Xeon).", "the guest's own crystal, relaxed in r²SCAN, in our DFT code (1 atoms): 12 s on 8 vCPUs (AMD EPYC).", "the guest's own crystal, relaxed in r²SCAN+rVV10, in our DFT code (1 atoms): 25 s on 8 vCPUs (Intel Xeon).", "the guest's own crystal, relaxed in PBEsol, in our DFT code (1 atoms): 13 s on 8 vCPUs (AMD EPYC)."]}